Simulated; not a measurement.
{"formula": "YAl", "space_group": "Cmcm", "property": "barrier to an atom's migration", "of": {"atom": "Al", "mechanism": "interstitial", "path": "the easiest that leads in all three directions"}, "method": {"name": "r²SCAN in a supercell, on paths from nudged elastic bands in the learned potential PET-OMat", "program": "The DFT code, with UPET 0.3.1 and ASE 3.30 for the paths", "known_error": ""}, "notes": ["The barrier is the least energy, above the lowest form of one isolated interstitial, at which the hops that were found join into one network in three directions. The energy to make the interstitial, its binding to other defects, and zero-point motion are left out.", "The supercell has 48 atoms and repeats every 11.2 Å, with the crystal's lattice held. The interstitial is neutral, since the crystal is a metal.", "The potential's own figures, the hops' lengths and the size corrections come from structures that the learned potential PET-OMat relaxed and DFT didn't. The potential was trained on PBE.", "Each energy has its own size correction, for the strain between the defect and its periodic copies, which the potential finds in a cell of 288 atoms.", "PET-OMat takes no spins as input, and learned mostly from parallel ones.", "The search follows a limited number of forms and hops, and can miss a lower path.", "Fixed settings of the search for hops, unless a run says otherwise: BFGS relaxes the defect's forms to 0.015 eV/Å or for 150 steps, whichever comes first. Each hop is first relaxed halfway along, in up to 5 of the roomiest ways past the atoms in between. Only hops that may bear on a barrier, and a few more, get a band, by one of those ways. Another way gets one only if its middle lies below that band's top, so a lower way can be missed. A band starts with 5 to 9 images between its ends, and has springs of 1 eV/Å² and the improved tangent. FIRE moves it to 0.3 eV/Å or for 25 steps, and then, with its top image climbing and looser limits for the others, to 0.04 eV/Å or for 80 steps. A band that passes a resting place is split there. A top image that hasn't settled is then moved on its own, by BFGS. A hop is given up if its ends relax to other places, if over 0.12 eV/Å is left on its top image, or if an atom jumps over 2.2 Å between images. In a larger cell BFGS relaxes each form and saddle to 0.01 eV/Å or for 110 steps, with a saddle kept from moving along its unstable mode, or along its band if none is found. It counts as lost there if its fastest atom's distance to one of its 4 nearest neighbours changes by over 0.3 Å. Any band still running 120 minutes into the search is stopped, and so is any relaxation at 180 minutes.", "Fixed settings of the denser bands in PET-OMat: up to 12 hops that still have no saddle, and may decide the easiest path or the barrier that was asked for, get such bands from two starts, and keep the lower. Those have 7 to 35 images between their ends, whatever number the run has set, and springs of 5 eV/Å². FIRE moves them whole for up to 250 steps, and only then do their top images climb, by BFGS. They are given up 220 minutes into the search, and in this potential the search's other two limits on time are 180 minutes longer than usual.", "Fixed settings of DFT's correction of a hop: it takes up to 10 quasi-Newton steps, which start from the potential's force constants and move no atom over 0.2 Å. They end once the next is predicted to change the energy by under 0.02 eV, or 0.06 after the last that is allowed, and that change is added. A saddle whose first forces reach 0.15 eV/Å (rms) is also tested by a step off it, if any step is left."], "caution": "Some of these results are doubtful; see the notes after them.", "values": {"barrier_in_all_three_directions_eV": 1.59, "hops_calculated_in_DFT": [{"between": "two like interstitial sites", "length_Å": 5.82, "direction": "along ⟨011⟩", "saddle_above_the_lowest_form_eV": 1.57}, {"between": "two like interstitial sites", "length_Å": 3.03, "direction": "along ⟨101⟩", "saddle_above_the_lowest_form_eV": 1.59}, {"between": "two like interstitial sites", "atoms_move_in_step": false, "atoms_move_by_Å": [5.56, 2.94], "saddle_above_the_lowest_form_eV": 1.62}, {"between": "two like interstitial sites", "atoms_move_by_Å": [4.64, 2.94], "saddle_above_the_lowest_form_eV": 1.62}], "neighbours_of_the_moving_atom": {"at_the_limiting_saddle": "2 Al at 2.55 Å and 2 Y at 2.63 Å", "nearest_other_atom_there": "Y at 3.47 Å", "nearest_Al_there_had_they_not_moved": "2.50 Å"}, "size_correction_in_the_barrier_eV": -0.08, "by_the_learned_potential_alone": {"barrier_in_all_three_directions_eV": 1.48, "energies_along_the_limiting_hop_without_size_correction_eV": [0.0, 0.37, 1.08, 1.55, 1.06, 0.38, 0.0], "limiting_hop_bows_by_Å": 0.0}}, "structure": {"cell": {"a": 4.372, "b": 11.16, "c": 4.193}, "sites": [["Y", "4c", 0, 0.1407, 0.25], ["Al", "4c", 0, 0.4286, 0.25]], "relaxed_in": "r²SCAN", "starting_structure": "a calculated one from the Materials Project"}, "ground_state": {"method": "r²SCAN", "program": "dft", "energy_above_hull_meV_per_atom": 9, "magnetic_order": "ferromagnetic"}, "notes_on_the_results": {"notes": ["As the potential relaxes it, without DFT, the interstitial is at (0.00, 0.24, 0.75), with 4 Al at 2.75 to 2.81 Å and 4 Y at 2.77 to 2.80 Å.", "For the interstitial, DFT's energy is that of a structure which the potential relaxed and DFT didn't, since DFT's forces on it were already small.", "The supercell's net moment is 7.7 μB with the interstitial at rest, and 7.0 at the saddle. Each was started from one pattern of spins, and other states of the spins or orbitals, which weren't searched, could shift the barrier.", "On the potential's interstitial and saddle, r²SCAN found forces of 0.07 eV/Å (rms). Relaxing the saddle in r²SCAN moved atoms by up to 0.13 Å. That took 1 step for the saddle.", "Of 17 candidate hops, the potential has a finished band for 15. The search dropped 2 of the 17 beforehand, for lying over about 5 eV halfway or for sliding to another resting place. With no correction for the cell's size, it has the limiting hop's top at 1.55 eV. The lowest hops that this calculation left to the potential are one in which 2 atoms move together, by 2.91 and 2.91 Å, with its top at 0.85 eV; one of 5.99 Å along ⟨110⟩, at 1.50 eV; one in which 2 atoms move, but not in step, by 3.66 and 2.91 Å, at 1.50 eV.", "The easiest path, which crosses the crystal along a, takes 0.89 eV, by a calculation that rests partly on structures which only the potential relaxed.", "In the supercell the potential has 0.85 eV for the saddle that limits its own easiest path, and on the same structures, with no atom moved, a second potential, MACE-MPA-0, has 0.82 eV.", "The remaining notes are on the crystal's structure and ground state.", "The crystal lies 9 meV per atom above another structure of this formula, one built by analogy with a form of TbAl, in space group Pbcm.", "DFT often gives a metal weak moments that the real one lacks, so this one's may not be real."]}, "run_times": {"this_property": ["The learned potential PET-OMat, relaxations and nudged elastic bands for an interstitial's hops, then single points of the smaller cell in MACE-MPA-0 (49 atoms, at least 15 paths, minima and saddles relaxed again with 289 atoms): 82 min on 16 vCPUs (AMD EPYC).", "The learned potential PET-OMat, finite-difference Hessian to precondition DFT's steps, 5 runs (49 atoms): 25 to 28 s each on 4 vCPUs, summing to 2.2 min.", "r²SCAN single point, 9 runs (49 atoms, 48 k-points, spin-polarised): 60 s to 3.9 min each on 16 vCPUs (AMD EPYC), summing to 23 min.", "Together these used 28 vCPU-hours."]}}